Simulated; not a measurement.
{"formula": "GeI2", "space_group": "P6_3mc", "property": "relaxed structure and formation energy", "method": {"name": "r²SCAN+rVV10", "program": "our DFT code", "known_error": "On layered crystals in our tests, it missed measured formation enthalpies by 0.08 eV per atom and volumes by 1.9% on average. Its competing phases and elements may have used any of our builds. Put on one zero, their energies agreed within 0.13 meV per atom in nine of ten, but about one magnetic run in fifty ended in another state."}, "notes": ["A learned potential took the relaxation's first steps, and DFT finished it. No distortion of lower symmetry was looked for, except any that an order of spins or orbitals brings, so the crystal may be unstable against one.", "The values with spin–orbit coupling rest on a further run, with no atom moved. All the others leave it out. In our tests on six compounds, our DFT code and VASP differed by 0.01 eV per atom on average in the coupling's effect on the formation energy.", "The hull is built from a list of measured and predicted phases of these elements, in the same method. Most of those were relaxed by a learned potential and then loosely by DFT, which in a few left the potential's cell as it was.", "A label such as I1 counts that element's sites, in the structure's order.", "The gap of a halide in r²SCAN+rVV10 is typically 25 to 35% too narrow, by our tests.", "With spin–orbit coupling a gap in r²SCAN+rVV10 is usually too narrow, so it needn't be nearer the real one than the gap without."], "structure": {"cell": {"a": 4.22, "c": 13.831}, "sites": [["Ge", "2b", "1/3", "2/3", 0], ["I", "2a", 0, 0, 0.1265], ["I", "2b", "1/3", "2/3", 0.3735]], "relaxed_in": "r²SCAN+rVV10", "before_relaxation": {"source": "a calculated one from the Materials Cloud three-dimensional crystals database, as copied in the data set Massive Atomic Diversity", "space_group": "P6_3mc", "cell": {"a": 4.189, "c": 13.801}, "sites": [["Ge", "2b", "1/3", "2/3", 0], ["I", "2a", 0, 0, 0.1256], ["I", "2b", "1/3", "2/3", 0.3743]]}}, "values": {"formation_energy_eV_per_atom": -0.308, "energy_above_hull_meV_per_atom": 0, "cohesive_energy_eV_per_atom": 2.63, "band_gap_eV": 2.19, "gap_is_direct": false, "least_direct_gap_eV": 2.22, "density_g_per_cm3": 5.08, "volume_Å3_per_atom": 35.56, "magnetic_order": "none", "formation_energy_with_spin_orbit_eV_per_atom": -0.295, "band_gap_with_spin_orbit_eV": 2.05, "least_direct_gap_with_spin_orbit_eV": 2.05, "dimensions_of_bonding": 2, "is_polar": true, "nearest_neighbours_Å": {"Ge–I": 3.0}, "neighbours": {"Ge": "6 I at 3.00 Å [GeI₆ octahedron]", "I1": "3 Ge at 3.00 Å", "I2": "3 Ge at 3.00 Å"}, "lowest_mixture_of_other_formulas": [{"formula": "GeI3", "space_group": "R-3", "share_of_atoms": 0.889, "formation_energy_eV_per_atom": -0.3, "structure_is_by_analogy": true}, {"formula": "Ge", "share_of_atoms": 0.111}], "energy_above_that_mixture_meV_per_atom": -41}, "measured": ["Measured on GeI2 (P-3m1): band gap 2.59 eV (optical measurement).", "Measured on GeI2 (P-3m1): cohesive energy 2.31 eV per atom (heats of formation).", "Measured on GeI2 (P-3m1): formation enthalpy -77.83 kJ/mol, or -0.2689 eV/atom (powder, 298 K, solution calorimetry).", "Measured on GeI2 (P-3m1): formation enthalpy -92 kJ/mol (298 K).", "Measured on GeI2 (P-3m1): formation enthalpy -88.002 kJ/mol (298 K).", "Measured on GeI2 (P-6m2): volume 32.94 Å³/atom (diffraction)."], "notes_on_the_results": {"notes": ["Through its 6 I, Ge shares edges with 6 Ge.", "The strongest bonds, judged by their lengths, form layers, and the shortest contact between those is I–I at 4.20 Å.", "The formation energy is relative to diamond Ge and solid I₂.", "Another structure of this formula, in space group P-3m1, is level with the crystal, and has nearly the same volume.", "No moments survive from a start with parallel spins.", "The band gap is indirect, from a point near k = (0.07, 0.03, 0) to Γ. At their nearest, the two edges' k-points lie 0.15 Å⁻¹ apart. The least direct gap lies at Γ. Here k is in the reciprocal axes of the conventional cell."]}, "run_times": {"relaxation_and_ground_state": ["Our DFT code, r²SCAN+rVV10 single point, 2 runs (6 atoms): 7 s (50 k-points) and 13 s (54 k-points, spin-polarised) on 4 vCPUs (AMD EPYC).", "Our DFT code, r²SCAN+rVV10 relaxation, 2 runs (6 atoms): 14 s (54 k-points, 6 steps) and 18 s (243 k-points, 4 steps) on 4 vCPUs (AMD EPYC).", "Our DFT code, r²SCAN+rVV10 single point with band energies, 2 runs (6 atoms, 72 k-points): 9 s (bands at 13 k-points) and 13 s (bands at 47 k-points) on 4 vCPUs (AMD EPYC).", "Our DFT code, r²SCAN+rVV10+SOC single point with band energies (6 atoms, 50 k-points, bands at 9 k-points): 25 s on 4 vCPUs (AMD EPYC).", "Our DFT code, r²SCAN+rVV10+SOC single point with band energies (6 atoms, 50 k-points, with a search for the band edges over many further k-points): 10 s on 16 vCPUs (AMD EPYC).", "Together these used 9.3 vCPU-minutes."]}}